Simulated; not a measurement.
{"material": "Cu₁₀Sn₃ with In on 3 of 6 Sn sites", "family": "alloyed compounds of solder joints and wire bonds", "design": {"compound": "Cu10Sn3", "pad_additive": "none", "pad_percent": 40, "solder_additive": "In", "solder_percent": 50}, "formula": "Cu20Sn3In3", "started_from": "a measured structure of the plain compound (Brandon et al., Acta Crystallographica B 31, 774, 1975; Crystallography Open Database 2106488)", "space_group_of_that_start": "P6_3", "method": "r²SCAN, at 0 K, with the cell and atoms relaxed and without spin–orbit coupling", "check_against_measurements": {"summary": "For plain compounds the change of volume passed its check against diffraction, where differences between two missed by 1.6 percentage points (root mean square, 106 crystals), or 2.1 for those of Fe and Co (19). So did an additive's effect on it in alloys without Fe or Co, missing by 0.8 in 10 series. The heat was compared with calorimetry on 52 crystals, and on 11 additions, whose effects it missed by 3.7 kJ for each mole of atoms, against a bar of 2.5, and the energy above rivals is unchecked.", "properties": {"change of volume": {"bar": "missed, with an error in an additive's effect of 1.01 percentage points in alloys with Fe or Co, the only ones that missed, against a bar of 1 and 1.7 for predicting no change", "least_change_taken_as_resolved": "2.2 percentage points"}, "heat of reaction": {"bar": "missed, with an error in a change of 11 kJ for each mole of atoms, against a bar of 8 and 27 for predicting no change", "least_change_taken_as_resolved": "11.1 kJ/mol of atoms"}}}, "warnings": "The compound is in the lowest of the ordered structures that were tried, which isn't always the one that is known, and it may form only when hot or under pressure. Most measured compounds of Cu, Ni, Fe and Co give out more heat than is calculated, so a positive heat needn't mean that one doesn't form. The rivals are the elements and a list of binary compounds, calculated in the same way, with no solid solutions or ternary compounds. Phonons aren't tested.", "volume_change_on_forming_from_the_solid_elements_percent": -8.24, "heat_of_formation_kJ_per_mole_of_atoms": -1.26, "energy_above_its_rivals_kJ_per_mole_of_atoms": 1.31, "rivals_lowest_mixture_by_shares_of_the_atoms": {"Cu": 0.385, "Cu7In3": 0.385, "CuSn": 0.231}, "largest_move_of_an_atom_on_relaxing_angstrom": 0.16, "largest_strain_of_the_cells_shape_percent": 1.2, "passes_the_test_of_stability": true, "test_of_stability": "On relaxing, no atom moves by over 0.6 Å and the cell's shape strains by at most 12%. The crystal also lies at most 5 kJ for each mole of atoms above its rivals, or, if the compound without additives already lies above its own rivals, at most 5 kJ more than that.", "volume_cubic_angstrom_per_atom": 13.775, "density_g_per_cm3": 9.14, "structure_before_relaxing": {"cell_angstrom": [[7.2766, 0.0, 0.0], [-3.6383, 6.3017, 0.0], [0.0, 0.0, 7.8067]], "symbols": ["Cu", "Cu", "Cu", "Cu", "Cu", "Cu", "Cu", "Cu", "Cu", "Cu", "Cu", "Cu", "Cu", "Cu", "Cu", "Cu", "Cu", "Cu", "Cu", "Cu", "In", "In", "Sn", "In", "Sn", "Sn"], "fractional_positions": [[0.0, 0.0, 0.0], [0.0, 0.0, 0.5], [0.33333, 0.66667, 0.0677], [0.66667, 0.33333, 0.5677], [0.33333, 0.66667, 0.404], [0.66667, 0.33333, 0.904], [0.33333, 0.66667, 0.7327], [0.66667, 0.33333, 0.2327], [0.0179, 0.3528, 0.5622], [0.6651, 0.0179, 0.0622], [0.6472, 0.6651, 0.5622], [0.9821, 0.6472, 0.0622], [0.3349, 0.9821, 0.5622], [0.3528, 0.3349, 0.0622], [0.035, 0.3574, 0.8946], [0.6776, 0.035, 0.3946], [0.6426, 0.6776, 0.8946], [0.965, 0.6426, 0.3946], [0.3224, 0.965, 0.8946], [0.3574, 0.3224, 0.3946], [0.02, 0.32, 0.2277], [0.7, 0.02, 0.7277], [0.68, 0.7, 0.2277], [0.98, 0.68, 0.7277], [0.3, 0.98, 0.2277], [0.32, 0.3, 0.7277]]}, "structure_after_relaxing": {"cell_angstrom": [[7.2353, 0.0148, 0.0], [-3.6048, 6.2602, 0.0001], [-0.0, 0.0, 7.8981]], "symbols": ["Cu", "Cu", "Cu", "Cu", "Cu", "Cu", "Cu", "Cu", "Cu", "Cu", "Cu", "Cu", "Cu", "Cu", "Cu", "Cu", "Cu", "Cu", "Cu", "Cu", "In", "In", "Sn", "In", "Sn", "Sn"], "fractional_positions": [[-0.00165, -0.0, -0.01987], [-0.00163, 5e-05, 0.48262], [0.33174, 0.6661, 0.05425], [0.66957, 0.33357, 0.55566], [0.33174, 0.6661, 0.40845], [0.66957, 0.33356, 0.90713], [0.33432, 0.66884, 0.73135], [0.66643, 0.33288, 0.2314], [0.0282, 0.35753, 0.56513], [0.66984, 0.02643, 0.06506], [0.64256, 0.66941, 0.56464], [0.97226, 0.64385, 0.06539], [0.33016, 0.97321, 0.56499], [0.35588, 0.32849, 0.06497], [0.0282, 0.35751, 0.89764], [0.66983, 0.02642, 0.39772], [0.64252, 0.66937, 0.89809], [0.97226, 0.64389, 0.39739], [0.33017, 0.97321, 0.89774], [0.35591, 0.3285, 0.39779], [0.02372, 0.31664, 0.23139], [0.7101, 0.02462, 0.73139], [0.68011, 0.70529, 0.23137], [0.97517, 0.68441, 0.73139], [0.29388, 0.97602, 0.23136], [0.31912, 0.29409, 0.73137]]}, "additives_sites": "One ordered arrangement, the lowest that the learned potential PET-MAD found on relaxing candidates. It also gave the starting volume.", "unused_percentage": "Where the design's additive is \"none\", nothing is added, and the percentage beside it has no effect.", "run_times": ["search of arrangements with the learned potential PET-MAD (26 atoms): 62 s on 16 vCPUs (AMD EPYC).", "r²SCAN relaxation of the cell (26 atoms): 564 s on 16 vCPUs (AMD EPYC).", "r²SCAN relaxation of the cell (26 atoms): 483 s on 60 vCPUs (AMD EPYC).", "r²SCAN bands in the DFT code (26 atoms): 169 s on 60 vCPUs (AMD EPYC)."]}